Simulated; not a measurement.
{"formula": "CaLaFeO4", "space_group": "C222_1", "property": "effective masses", "method": {"name": "r²SCAN+U without spin–orbit coupling or phonons, as the bare bands' conductivity masses, averaged over each edge's carriers at 300 K", "program": "The DFT code and BoltzTraP2 26.3.1"}, "notes": ["A carrier's mass is the harmonic mean over directions.", "The distance to the next band is the least at one k-point, among the states within 0.1 eV of the edge.", "The moments are held in their order, which a real crystal may have lost at 300 K. Another order, even of nearly the same energy, can halve or double a heavy mass.", "These masses can depend strongly on the U, and with the same U two codes differed by a quarter in one of our tests. Real carriers in such a crystal may hop as small polarons, which are left out.", "Coordinates of k are in the reciprocal axes of the conventional cell.", "The remaining notes are on the crystal's structure and ground state.", "In our tests on oxides, the gap in r²SCAN with a U missed measured ones by 0.5 eV on average, and was about as often too wide as too narrow.", "r²SCAN+U can choose the wrong magnetic order, or give one to a crystal that really has none."], "caution": "Some of these results are doubtful; see the notes after them.", "values": {"electron_mass_mₑ": 7.7, "electron_masses_by_direction_mₑ": {"along b": 4.7, "along a": 9.6, "along c": 14}, "electron_density_of_states_mass_mₑ": 8.5, "effective_density_of_conduction_states_at_300_K_per_cm3": 6.3e+20, "conduction_bottom_at": "zone-boundary point k = (0, 0, 0.5)", "distance_to_the_next_conduction_band_of_its_spin_eV": 0.0, "hole_mass_mₑ": 0.94, "hole_masses_by_direction_mₑ": {"along a": 0.63, "along c": 0.65, "along b": 28}, "hole_density_of_states_mass_mₑ": 2.2, "effective_density_of_valence_states_at_300_K_per_cm3": 8.4e+19, "valence_top_at": "zone-boundary point k = (0, 0, 0.5)", "distance_to_the_next_valence_band_of_its_spin_eV": 0.23}, "structure": {"cell": {"a": 5.417, "b": 12.479, "c": 5.417}, "sites": [["Ca", "4b", 0, 0.1033, 0.25], ["La", "4b", 0, 0.3913, 0.25], ["Fe", "4b", 0, 0.7544, 0.25], ["O", "4b", 0, 0.5784, 0.25], ["O", "4b", 0, 0.9196, 0.25], ["O", "8c", 0.2149, 0.2438, 0.4641]], "relaxed_in": "r²SCAN+U (U = 2.5 eV on Fe)", "starting_structure": "a calculated one from the Materials Project"}, "ground_state": {"method": "r²SCAN+U", "program": "dft", "energy_above_hull_meV_per_atom": 66, "magnetic_order": "antiferromagnetic"}, "notes_on_the_results": {"on_the_method": {"known_error": "We have no test on magnets or on bands as narrow as its electrons', whose masses depend strongly on the functional and the U, and whose real carriers often hop as small polarons."}}, "run_times": {"this_property": ["r²SCAN+U single point with band energies, 5 runs (14 atoms, 200 k-points, spin-polarised): from 33 s (bands at 94 k-points) to 65 s (bands at 320 k-points) on 16 vCPUs (AMD EPYC), summing to 4.5 min.", "BoltzTraP2, band interpolation and Boltzmann transport (14 atoms, 12 bands, 618 irreducible k-points): 8 s on 4 vCPUs (AMD EPYC).", "Together these used 73 vCPU-minutes."]}}